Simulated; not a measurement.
{"formula": "PbCu2F6", "space_group": "C2/m", "property": "Bader charges", "method": {"name": "r²SCAN+U (U = 3 eV on Cu), with Bader's analysis of the density", "program": "our DFT code", "known_error": "In our tests on over 100 crystals, our DFT code's and VASP's mean charges of an element differed by 0.01 e in the median, and by about 0.3 e at most, in perchlorates, where our DFT code's match a calculation with all the electrons."}, "notes": ["A Bader charge is not an oxidation state: in a salt it's usually smaller, and in an alloy it also counts how the atoms share the space.", "Our own script averages the atoms' charges, and gives any maximum of the density on a bond between two like atoms of a non-metal or metalloid to those atoms.", "The values leave out spin–orbit coupling.", "The remaining notes are on the crystal's structure and ground state.", "In our tests on five chlorides and bromides, the gap in r²SCAN with a U was up to 1.5 eV too narrow. We have tested no fluoride, whose gap may be several eV too narrow.", "r²SCAN+U can choose the wrong magnetic order, or give one to a crystal that really has none.", "Where Cu is beyond divalent, the gap and the moments can be false: r²SCAN with a U gave both to LaCuO₃, whose films are paramagnetic metals (Wang et al., arXiv:2504.07369, 2025).", "With a U, an order of the d orbitals can distort a crystal far more than it really does."], "values": {"mean_charges_e": {"Pb": 1.67, "Cu": 1.43, "F": -0.76}, "mean_basin_volumes_Å3": {"Pb": 22.2, "Cu": 9.1, "F": 14.9}}, "structure": {"cell": {"a": 5.634, "b": 8.828, "c": 5.254, "beta": 93.83}, "sites": [["Pb", "2a", 0, 0, 0], ["Cu", "4h", 0, 0.332, 0.5], ["F", "4i", 0.372, 0, 0.2915], ["F", "8j", 0.1638, 0.1862, 0.7136]], "relaxed_in": "r²SCAN+U (U = 3 eV on Cu)", "starting_structure": "a calculated one from the Alexandria database"}, "ground_state": {"method": "r²SCAN+U", "program": "our DFT code", "energy_above_hull_meV_per_atom": 26, "magnetic_order": "antiferromagnetic"}, "notes_on_the_results": {"notes": ["The remaining notes are on the crystal's structure and ground state.", "The crystal's relaxation began in space group P-31m with 9 atoms in the primitive cell, and didn't keep that symmetry."]}, "run_times": {"this_property": ["Our DFT code, r²SCAN+U single point with Bader charges (9 atoms, 300 k-points, spin-polarised): 41 s on 16 vCPUs (Intel Xeon)."]}}